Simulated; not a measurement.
{"material": "amorphous Zn₅₅Sn₂₁Ga₁₃Al₁₁ oxide", "family": "amorphous oxide semiconductors", "design": {"base": "Zn", "second": "Ga", "second_percent": 13, "third": "Sn", "third_percent": 21, "fourth": "Al", "fourth_percent": 11}, "nominal_atomic_percent": {"Al": 4.72, "Ga": 5.58, "O": 57.08, "Sn": 9.01, "Zn": 23.61}, "method": "One cell of this glass, which learned potentials quenched from the melt and DFT then relaxed. One cell's values scatter about the glass's. Springs kept the hot anions from pairing. So fast a quench leaves more disorder than a real glass has, and the composition may really crystallise or unmix. VASP then calculated the cells in r²SCAN+rVV10 at one k-point, without spin. A cell counts as relaxed if no force is over 0.15 eV/Å. A learned potential proposes how the ions follow a strain or a field, and directions in which it slides are pinned. That can leave one cell's modulus a fifth too high. The moduli are Voigt's averages, an upper bound. Neighbours are counted within 1.32 times the cation's usual distance to its three nearest anions, and their means are over the cations. The mean bond length averages each kind of bond's median. The formation energy is from the elements' crystals and molecules, whose runs had their own cutoff and k-meshes, with no correction. The electrons' responses are plain r²SCAN's. ε∞ is from our DFT code, by perturbation theory on a 3×3×3 mesh, with the cells as VASP had relaxed them. The ions' part of κ is VASP's, with Born charges from a finite field at one k-point. The spectrum is VASP's, of independent electrons on a 3×3×3 mesh, with the empty bands raised by HSE06's shift. Tauc's line is fitted where α is 30,000 to 200,000 per cm, and no gap is given where it ends well below the cells' lowest transitions. The index is at 633 nm, from our DFT code's ε∞, with that spectrum's dispersion.", "check_against_measurements": {"summary": "Against measurements on dense films and bulk glasses of oxides and oxynitrides, this method's mean error, and its root-mean-square error in a change, were: density 1% low and 5% (45 cases); Young's modulus 18% low and 21% (29 cases); index 1% high and 3% (34 cases); dielectric constant κ 3% low and 37% (76 cases); Tauc gap 13% low and 23% (31 cases, and 1 with no value). Over amorphous materials of all sorts, they were 1% high and 2% for 50 bond lengths, and 1% high and 13% for 53 coordination numbers. No formation energy or thermal conductivity was compared. Those cases had ε∞ from VASP's finite field at one k-point, so the index and κ with our DFT code's ε∞ haven't been compared with measurements.", "properties": {"density": {"bar": "met", "least_change_taken_as_resolved": "12%"}, "Young's modulus": {"bar": "missed, with an error in a change of 21% (23% among films), against a bar of 11% and 64% for predicting no change", "least_change_taken_as_resolved": "26%"}, "refractive index": {"bar": "missed, with an error in a change of 4.1% among films, against a bar of 3.5% and 19% for predicting no change", "least_change_taken_as_resolved": "7%"}, "dielectric constant κ": {"bar": "missed, with an error in a change of 37% (45% among films), against a bar of 15% and 90% for predicting no change", "least_change_taken_as_resolved": "57%"}, "mean bond length": {"bar": "missed, with an error in a change of 2.7% among films, against a bar of 2% and 22% for predicting no change", "least_change_taken_as_resolved": "4%"}, "mean coordination number": {"bar": "missed, with an error in a change of 13% (15% among films), against a bar of 10% and 69% for predicting no change", "least_change_taken_as_resolved": "17%"}}}, "atoms_in_the_cell": {"Al": 5, "Ga": 5, "O": 56, "Sn": 9, "Zn": 23}, "density_g_per_cm3": 5.497, "youngs_modulus_gpa": 86.347, "mean_coordination": 4.571, "mean_bond_length_angstrom": 1.964, "formation_energy_ev_per_atom": -1.876, "static_dielectric_constant": 12.611, "refractive_index": 2.022, "bulk_modulus_gpa": 97.222, "shear_modulus_gpa": 31.934, "electronic_dielectric_constant": 3.9, "hse06_gap_between_levels_at_gamma_ev": 2.186, "failures": [], "structure_from_the_learned_potential": {"cubic_cell_side_angstrom": 10.628, "positions_angstrom": {"Al": [[8.033, 4.752, 7.938], [5.309, 5.092, 3.677], [4.53, 7.895, 4.297], [9.079, 5.699, 10.441], [6.84, 2.605, 2.979]], "Ga": [[2.187, 10.438, 8.968], [8.239, 8.304, 4.019], [4.166, 8.21, 9.457], [1.731, 6.119, 10.505], [10.111, 6.038, 2.715]], "O": [[0.492, 2.355, 2.513], [6.494, 10.229, 0.264], [7.542, 2.087, 1.398], [4.909, 4.462, 10.388], [1.234, 7.711, 5.434], [7.057, 9.029, 2.828], [10.626, 10.371, 6.978], [2.899, 9.11, 7.427], [5.471, 0.543, 6.933], [7.51, 3.086, 7.425], [9.833, 2.03, 0.013], [0.459, 7.528, 2.375], [2.081, 1.314, 10.289], [5.463, 1.823, 9.464], [10.602, 6.735, 0.027], [10.483, 2.137, 5.441], [3.528, 2.066, 1.749], [8.945, 8.264, 7.744], [6.74, 5.967, 7.949], [5.768, 3.895, 2.439], [9.046, 9.278, 0.678], [7.039, 8.591, 5.445], [4.577, 9.64, 4.788], [1.8, 10.51, 4.672], [1.728, 4.581, 9.441], [3.787, 6.611, 8.52], [5.281, 6.767, 3.151], [0.597, 5.079, 3.779], [2.485, 1.103, 7.642], [9.829, 9.208, 4.212], [5.235, 7.602, 0.313], [2.467, 7.842, 0.033], [5.939, 1.355, 3.785], [8.047, 0.566, 8.926], [10.573, 3.003, 8.137], [8.604, 6.543, 3.624], [0.947, 6.913, 7.966], [9.442, 5.482, 8.748], [9.551, 4.857, 1.356], [1.237, 9.928, 1.938], [8.392, 3.277, 3.598], [1.977, 4.99, 6.45], [3.94, 10.097, 9.69], [2.98, 7.807, 3.356], [3.657, 4.507, 3.993], [6.336, 4.826, 5.057], [8.089, 0.811, 5.439], [4.475, 3.96, 7.28], [3.539, 1.877, 5.284], [2.693, 5.508, 1.425], [0.586, 9.723, 9.538], [7.698, 6.716, 0.213], [5.826, 8.66, 8.454], [7.844, 4.168, 9.843], [9.187, 4.772, 6.394], [4.267, 6.932, 5.759]], "Sn": [[3.219, 0.026, 6.077], [0.344, 4.996, 7.601], [7.1, 8.461, 0.949], [6.395, 10.524, 5.148], [0.392, 8.663, 0.59], [6.051, 10.562, 8.926], [2.601, 7.113, 6.871], [1.205, 8.867, 3.74], [9.402, 2.922, 1.757]], "Zn": [[4.014, 1.269, 0.033], [8.354, 0.456, 0.348], [0.572, 3.287, 4.215], [0.953, 2.736, 9.799], [1.648, 1.125, 1.595], [7.194, 7.845, 7.34], [5.633, 2.478, 7.47], [8.744, 2.432, 8.954], [8.195, 5.067, 4.757], [6.09, 5.983, 9.918], [9.935, 0.198, 5.213], [10.541, 8.278, 6.762], [9.483, 9.928, 8.494], [3.92, 3.996, 1.435], [6.394, 3.168, 10.611], [2.326, 5.818, 3.456], [8.626, 2.644, 5.859], [3.82, 7.225, 1.603], [0.708, 1.551, 7.066], [5.408, 5.568, 6.606], [3.236, 3.703, 5.771], [4.046, 1.836, 3.516], [3.653, 4.617, 8.887]]}}, "structure_relaxed_by_dft": {"cubic_cell_side_angstrom": 10.608, "positions_angstrom": {"Al": [[8.018, 4.743, 7.924], [5.314, 5.082, 3.657], [4.546, 7.882, 4.281], [9.046, 5.677, 10.424], [6.83, 2.598, 2.987]], "Ga": [[2.176, 10.417, 8.951], [8.23, 8.295, 4.016], [4.14, 8.195, 9.424], [1.713, 6.112, 10.463], [10.102, 6.018, 2.686]], "O": [[0.51, 2.356, 2.514], [6.476, 10.2, 0.272], [7.534, 2.066, 1.416], [4.884, 4.448, 10.379], [1.234, 7.69, 5.422], [7.018, 9.041, 2.848], [0.011, 10.346, 6.971], [2.907, 9.086, 7.423], [5.453, 0.533, 6.914], [7.508, 3.08, 7.401], [9.813, 2.004, 0.028], [0.475, 7.514, 2.37], [2.063, 1.32, 10.259], [5.466, 1.832, 9.444], [10.559, 6.726, 0.038], [10.472, 2.14, 5.431], [3.519, 2.065, 1.731], [8.936, 8.242, 7.745], [6.721, 5.952, 7.941], [5.771, 3.886, 2.421], [9.018, 9.249, 0.713], [7.025, 8.556, 5.446], [4.571, 9.62, 4.775], [1.793, 10.485, 4.683], [1.711, 4.562, 9.408], [3.776, 6.579, 8.496], [5.295, 6.755, 3.136], [0.596, 5.079, 3.787], [2.494, 1.105, 7.627], [9.821, 9.208, 4.174], [5.213, 7.592, 0.315], [2.455, 7.843, 0.008], [5.929, 1.356, 3.796], [8.02, 0.557, 8.915], [10.53, 2.993, 8.121], [8.58, 6.539, 3.579], [0.952, 6.896, 7.962], [9.431, 5.461, 8.738], [9.546, 4.824, 1.339], [1.254, 9.908, 1.931], [8.382, 3.268, 3.61], [1.977, 4.976, 6.424], [3.937, 10.093, 9.674], [2.99, 7.805, 3.349], [3.657, 4.496, 3.958], [6.327, 4.8, 5.045], [8.087, 0.794, 5.419], [4.464, 3.939, 7.263], [3.507, 1.873, 5.256], [2.663, 5.514, 1.415], [0.567, 9.71, 9.527], [7.672, 6.696, 0.235], [5.807, 8.639, 8.437], [7.827, 4.158, 9.827], [9.168, 4.791, 6.379], [4.263, 6.917, 5.736]], "Sn": [[3.231, 0.03, 6.07], [0.339, 4.984, 7.57], [7.063, 8.437, 0.974], [6.39, 10.494, 5.135], [0.382, 8.651, 0.593], [6.025, 10.54, 8.92], [2.6, 7.094, 6.851], [1.214, 8.853, 3.729], [9.391, 2.901, 1.772]], "Zn": [[3.993, 1.303, 0.005], [8.338, 0.447, 0.368], [0.617, 3.28, 4.214], [0.932, 2.744, 9.785], [1.653, 1.123, 1.585], [7.182, 7.826, 7.337], [5.639, 2.474, 7.451], [8.722, 2.413, 8.941], [8.189, 5.089, 4.748], [6.063, 5.969, 9.914], [9.95, 0.207, 5.193], [10.532, 8.271, 6.76], [9.458, 9.922, 8.482], [3.885, 4.003, 1.448], [6.382, 3.168, 0.012], [2.323, 5.825, 3.46], [8.605, 2.64, 5.818], [3.784, 7.233, 1.584], [0.715, 1.558, 7.056], [5.391, 5.553, 6.594], [3.236, 3.691, 5.748], [4.047, 1.833, 3.494], [3.643, 4.579, 8.872]]}}, "run_times": ["r²SCAN response to a field in our DFT code, 4 runs (98 to 100 atoms): 26 to 33 s each on one H100."]}